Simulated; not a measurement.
{"material": "amorphous SiO₂/largely crystalline HfO₂ with an oxide layer of 50% Ac and 50% Sn", "family": "dipole layers between amorphous silica and largely crystalline hafnia", "design": {"dopant": "Ac", "codopant": "Sn", "share": 50}, "added_cations_1e14_per_cm2": {"Ac": 3.63, "Sn": 3.63}, "method": "Learned potentials made this structure. NEP89 quenched the two films, and PET-MAD relaxed them, and then, with every mass set to 25 u, melted the middle of the stack at 5000 K, held it at 3200 K for 4.5 ps, cooled it to 1400 K in 9 ps and then to 100 K, and relaxed it. r²SCAN at 500 eV (PAW, Γ point, dipole correction) then relaxed it for up to 12 steps, towards 0.12 eV/Å. Atoms tagged 0 stayed where the potentials put them, and those tagged 2 moved as one body. The undoped stacks' and crystalline oxides' values were calculated beforehand in the DFT code, with the same PAW files. A threshold shift is the vacuum step of a blank, which is the same stack with a layer of HfO₂, less this stack's.", "check_against_measurements": "This method missed its check: for six elements, differences between mean shifts were 0.32 V off, where 0.25 was allowed and predicting no change gives 0.44. That supports a large change's direction, and not its size. The other quantities are unchecked. No measured shift was compared for Ac. No measured shift was compared for Sn.", "limits": "There is no silicon channel, gate metal or fixed charge, and the layer was put at the interface by hand. The potentials have no explicit long-range electrostatics. PET-MAD's energies favour large dipoles more than r²SCAN's do, so it probably exaggerates differences between layers. The slab's free faces can set its gap. The melt's height is fixed by an assumed volume for each oxide, which the added thickness mostly repeats.", "note": "This is one small glass. Its step scatters from glass to glass by 0.6 to 1.2 V, depending on the layer, so only the mean of many is a prediction. A state's shares are as the DFT code divides it among the atoms, and another division would give other shares.", "zero_of_the_shifts": "The blank only adds HfO₂ to HfO₂, which should shift nothing, yet its vacuum step lies 0.26 ± 0.05 V from that of the stack with no layer, for an unknown cause. So the zero of these shifts is unsure by about that much, and those from the blank were mostly more negative than the measured ones.", "threshold_shift_of_all_cells_V": {"mean": -0.503, "standard_error": 0.077, "cells": 111, "mean_from_the_stack_with_no_layer": -0.244}, "r2SCAN": {"vacuum_step_hafnia_less_silica_eV": -0.06, "slab_gap_eV": 1.96, "highest_filled_state_shares": {"Si": 0.0, "O": 0.95, "Hf": 0.05, "Ac": 0.01, "Sn": 0.0}, "lowest_empty_state_shares": {"Si": 0.03, "O": 0.56, "Hf": 0.01, "Ac": 0.01, "Sn": 0.38}, "threshold_shift_V": -1.207, "largest_force_left_eV_per_angstrom": 1.652, "dopants": {"Ac": {"effective_coordination_number": 5.88, "oxygen_bond_angstrom": 2.556, "share_of_its_oxygens_on_Si": 0.52, "share_of_its_oxygens_on_Hf": 0.57}, "Sn": {"effective_coordination_number": 4.81, "oxygen_bond_angstrom": 2.016, "share_of_its_oxygens_on_Si": 0.65, "share_of_its_oxygens_on_Hf": 0.35}}, "Si_O_Si_bridges": 39, "oxygens_on_one_Si": 19, "O_O_bonds": 0}, "structure_from_the_learned_potentials": {"cell_angstrom": [10.5, 10.5, 30.0], "elements": "Si O Si O O O O O O Si O O Si O O O Si O O O Si O O O Si O O O O O Si O Si Si Si Si Si Si O O O O O Si Si O O O Si O O Si O Si Si O O Si O Si O O O O Si O O O O O Si O O O O Hf O O O O Hf O O Hf O Hf Hf O O O O O Hf O Hf O Hf O Hf Hf Hf O Hf O Hf O Hf O Hf O O Hf O O Hf O Hf O O O O O O Hf Hf Hf Hf O O O O Hf O O O O O O O O O Hf O O O O Ac O O Sn Sn Sn Ac O O O O Ac O O O Sn O Ac O O", "tags": "1101011001111011100000001111101011110001110010010010100110011011100100011222211212221212111121121112121222112221121122111211122112222222111122121111111111111111111111", "positions_angstrom": [[6.162, 10.346, 15.11], [7.277, 10.374, 16.376], [9.562, 9.841, 6.677], [9.454, 4.07, 10.794], [8.583, 8.67, 6.069], [10.302, 1.792, 11.954], [4.81, 9.818, 12.075], [3.155, 3.699, 8.232], [9.185, 4.072, 5.972], [0.27, 3.193, 11.245], [4.116, 8.428, 10.014], [6.933, 0.65, 13.935], [7.879, 7.855, 9.854], [2.905, 9.26, 7.965], [1.485, 9.263, 10.132], [5.506, 3.621, 9.736], [2.981, 9.495, 9.542], [1.441, 1.63, 7.668], [7.373, 2.01, 6.152], [2.531, 6.176, 7.682], [7.741, 3.559, 6.603], [5.068, 5.57, 7.962], [2.299, 7.861, 5.742], [6.284, 1.317, 8.423], [4.038, 0.71, 11.638], [1.239, 2.938, 9.965], [9.317, 8.602, 9.979], [4.669, 4.436, 12.049], [10.474, 9.337, 12.242], [8.574, 0.166, 7.694], [10.256, 6.522, 15.778], [7.752, 3.458, 8.259], [5.201, 8.495, 11.218], [6.74, 2.647, 9.251], [3.925, 5.808, 11.647], [5.794, 3.387, 11.359], [7.122, 0.737, 7.167], [2.515, 6.272, 6.065], [0.587, 4.054, 7.688], [2.712, 0.917, 12.535], [1.563, 9.828, 14.731], [3.465, 5.674, 10.085], [2.121, 0.061, 5.764], [1.067, 1.28, 6.099], [8.434, 5.165, 11.455], [4.037, 5.784, 5.588], [10.129, 0.573, 5.765], [3.53, 0.441, 10.088], [3.575, 5.255, 8.516], [0.416, 9.106, 7.189], [5.06, 7.03, 11.953], [7.108, 8.424, 6.768], [7.102, 4.388, 12.092], [5.492, 5.781, 6.402], [1.964, 9.177, 6.639], [6.758, 8.583, 10.785], [9.027, 7.634, 15.746], [1.657, 3.068, 8.404], [7.347, 8.009, 8.328], [0.848, 0.409, 15.779], [8.002, 6.299, 10.359], [6.373, 9.893, 6.609], [2.773, 6.205, 12.69], [0.997, 4.046, 12.411], [0.206, 8.545, 10.846], [0.985, 2.749, 5.39], [1.237, 5.369, 5.516], [7.177, 2.344, 10.783], [6.233, 7.219, 6.136], [6.572, 4.59, 6.076], [0.334, 4.105, 6.087], [9.135, 5.784, 12.79], [4.482, 9.366, 20.523], [2.388, 8.136, 22.79], [0.625, 3.202, 24.605], [4.137, 7.022, 23.076], [5.883, 5.615, 22.591], [0.417, 7.162, 20.825], [10.481, 1.232, 14.601], [7.641, 0.395, 24.542], [5.413, 4.825, 20.673], [4.133, 3.206, 24.603], [0.632, 0.393, 24.547], [4.131, 1.771, 23.078], [8.331, 2.568, 16.142], [0.637, 7.019, 23.083], [6.309, 10.2, 20.193], [7.629, 3.205, 24.601], [2.59, 7.515, 18.868], [9.528, 5.315, 18.712], [9.011, 2.517, 18.727], [7.681, 9.279, 21.219], [9.38, 4.355, 24.178], [2.306, 4.636, 18.752], [8.507, 4.314, 17.281], [2.376, 0.358, 22.593], [9.174, 8.285, 20.46], [4.017, 3.447, 20.899], [3.794, 1.139, 17.541], [2.379, 4.354, 24.178], [9.021, 4.939, 20.646], [5.881, 2.886, 22.783], [4.622, 7.684, 19.288], [4.13, 5.646, 24.544], [0.627, 1.768, 23.076], [4.144, 8.454, 24.605], [7.383, 1.579, 17.71], [5.628, 1.016, 18.601], [5.882, 4.356, 24.172], [7.637, 8.455, 24.602], [5.888, 8.139, 22.781], [5.302, 4.714, 17.009], [7.534, 1.441, 20.969], [9.38, 5.615, 22.597], [9.33, 1.162, 20.218], [6.307, 8.62, 18.838], [9.39, 9.607, 24.174], [9.391, 8.136, 22.789], [10.35, 9.921, 20.154], [7.157, 5.657, 16.639], [7.975, 6.662, 20.926], [0.642, 8.451, 24.61], [2.781, 1.552, 19.259], [1.062, 6.105, 19.044], [8.726, 9.089, 17.181], [7.632, 1.771, 23.072], [5.89, 9.604, 24.173], [10.356, 10.131, 16.806], [4.409, 6.679, 20.998], [5.885, 0.362, 22.591], [7.628, 5.647, 24.55], [7.637, 7.022, 23.077], [4.134, 0.395, 24.546], [2.378, 2.883, 22.793], [9.386, 0.361, 22.586], [2.374, 5.61, 22.595], [8.213, 0.032, 18.79], [9.308, 7.9, 18.562], [0.564, 4.506, 20.61], [5.853, 4.067, 14.958], [0.631, 5.644, 24.555], [2.389, 9.604, 24.178], [5.217, 5.69, 18.838], [9.379, 2.889, 22.784], [1.98, 1.23, 16.53], [0.536, 6.993, 11.079], [6.544, 6.521, 14.524], [6.68, 3.491, 17.928], [4.528, 6.364, 16.026], [4.154, 2.825, 14.686], [2.113, 3.246, 20.197], [0.768, 5.976, 12.732], [2.169, 9.858, 20.148], [4.98, 1.998, 11.894], [4.922, 0.793, 15.661], [0.685, 1.851, 20.931], [9.665, 5.015, 15.74], [2.842, 8.028, 16.085], [4.091, 3.11, 16.836], [7.268, 4.111, 20.642], [5.765, 8.792, 14.876], [0.906, 0.373, 12.991], [0.815, 6.743, 17.014], [8.314, 2.432, 13.829], [3.539, 9.628, 17.735], [0.799, 6.777, 14.527]]}, "structure_after_r2SCAN": {"cell_angstrom": [10.5, 10.5, 30.0], "elements": "Si O Si O O O O O O Si O O Si O O O Si O O O Si O O O Si O O O O O Si O Si Si Si Si Si Si O O O O O Si Si O O O Si O O Si O Si Si O O Si O Si O O O O Si O O O O O Si O O O O Hf O O O O Hf O O Hf O Hf Hf O O O O O Hf O Hf O Hf O Hf Hf Hf O Hf O Hf O Hf O Hf O O Hf O O Hf O Hf O O O O O O Hf Hf Hf Hf O O O O Hf O O O O O O O O O Hf O O O O Ac O O Sn Sn Sn Ac O O O O Ac O O O Sn O Ac O O", "tags": "1101011001111011100000001111101011110001110010010010100110011011100100011222211212221212111121121112121222112221121122111211122112222222111122121111111111111111111111", "positions_angstrom": [[6.339, 9.955, 14.778], [7.288, 10.023, 16.102], [9.562, 9.841, 6.677], [9.46, 3.812, 10.744], [8.583, 8.67, 6.069], [10.481, 1.54, 11.842], [4.966, 9.795, 11.999], [3.155, 3.699, 8.232], [9.185, 4.072, 5.972], [0.326, 2.997, 11.211], [4.311, 8.453, 9.918], [6.873, 0.759, 13.885], [7.999, 7.776, 9.776], [2.905, 9.26, 7.965], [1.632, 9.159, 10.196], [5.445, 3.572, 9.747], [3.083, 9.449, 9.53], [1.441, 1.63, 7.668], [7.373, 2.01, 6.152], [2.531, 6.176, 7.682], [7.741, 3.559, 6.603], [5.068, 5.57, 7.962], [2.299, 7.861, 5.742], [6.284, 1.317, 8.423], [4.056, 0.609, 11.636], [1.333, 2.9, 9.964], [9.437, 8.526, 9.839], [4.662, 4.417, 12.075], [10.525, 9.033, 12.173], [8.574, 0.166, 7.694], [10.191, 6.035, 15.576], [7.752, 3.458, 8.259], [5.347, 8.433, 11.177], [6.71, 2.642, 9.252], [3.938, 5.79, 11.626], [5.806, 3.425, 11.367], [7.122, 0.737, 7.167], [2.515, 6.272, 6.065], [0.587, 4.054, 7.688], [2.795, 0.737, 12.622], [1.571, 9.428, 14.595], [3.465, 5.662, 10.078], [2.121, 0.061, 5.764], [1.067, 1.28, 6.099], [8.512, 5.058, 11.226], [4.037, 5.784, 5.588], [10.129, 0.573, 5.765], [3.567, 0.429, 10.09], [3.575, 5.255, 8.516], [0.416, 9.106, 7.189], [5.07, 6.987, 11.884], [7.108, 8.424, 6.768], [7.088, 4.499, 11.834], [5.492, 5.781, 6.402], [1.964, 9.177, 6.639], [6.927, 8.429, 10.822], [8.945, 7.103, 15.542], [1.657, 3.068, 8.404], [7.347, 8.009, 8.328], [0.748, -0.091, 15.682], [8.189, 6.184, 10.099], [6.373, 9.893, 6.609], [2.749, 6.191, 12.623], [0.934, 3.877, 12.424], [0.302, 8.367, 10.724], [0.985, 2.749, 5.39], [1.237, 5.369, 5.516], [7.077, 2.289, 10.81], [6.233, 7.219, 6.136], [6.572, 4.59, 6.076], [0.334, 4.105, 6.087], [9.184, 5.682, 12.568], [4.605, 8.753, 20.11], [2.471, 7.466, 22.463], [0.708, 2.532, 24.278], [4.22, 6.352, 22.749], [5.966, 4.946, 22.264], [0.607, 6.577, 20.482], [10.477, 0.828, 14.482], [7.724, -0.275, 24.214], [5.498, 4.207, 20.354], [4.216, 2.536, 24.276], [0.714, -0.277, 24.22], [4.214, 1.101, 22.751], [8.503, 2.098, 16.025], [0.72, 6.349, 22.756], [6.403, 9.639, 19.86], [7.712, 2.535, 24.274], [2.774, 6.872, 18.431], [9.636, 4.756, 18.454], [9.034, 2.055, 18.639], [7.731, 8.606, 20.804], [9.462, 3.685, 23.851], [2.431, 3.969, 18.426], [8.497, 3.86, 17.07], [2.458, -0.311, 22.266], [9.288, 7.605, 20.185], [4.115, 2.846, 20.605], [3.762, 0.619, 17.208], [2.462, 3.684, 23.851], [9.106, 4.197, 20.343], [5.964, 2.217, 22.456], [4.763, 7.084, 18.947], [4.212, 4.976, 24.217], [0.71, 1.099, 22.749], [4.226, 7.784, 24.278], [7.456, 1.128, 17.532], [5.651, 0.492, 18.22], [5.965, 3.686, 23.845], [7.72, 7.785, 24.276], [5.97, 7.469, 22.454], [5.326, 4.274, 16.67], [7.574, 0.801, 20.659], [9.463, 4.945, 22.27], [9.416, 0.522, 19.979], [6.425, 8.08, 18.302], [9.473, 8.937, 23.847], [9.474, 7.467, 22.462], [10.39, 9.286, 19.797], [7.131, 5.154, 16.341], [8.098, 5.965, 20.586], [0.725, 7.782, 24.283], [2.931, 0.981, 19.001], [1.2, 5.459, 18.773], [8.497, 8.501, 17.039], [7.715, 1.101, 22.745], [5.973, 8.934, 23.846], [10.169, 9.544, 16.521], [4.531, 6.067, 20.645], [5.967, -0.308, 22.264], [7.711, 4.977, 24.223], [7.72, 6.352, 22.75], [4.217, -0.275, 24.219], [2.461, 2.213, 22.466], [9.468, -0.308, 22.259], [2.456, 4.941, 22.268], [8.241, -0.478, 18.521], [9.308, 7.313, 18.271], [0.69, 3.898, 20.3], [6.346, 3.421, 14.366], [0.714, 4.974, 24.228], [2.471, 8.934, 23.851], [5.252, 5.084, 18.479], [9.462, 2.219, 22.457], [1.821, 0.77, 16.473], [0.613, 6.794, 10.829], [6.731, 6.094, 14.133], [6.671, 2.989, 17.58], [4.602, 5.811, 15.537], [5.165, 1.954, 14.315], [2.214, 2.632, 19.939], [0.781, 5.844, 12.536], [2.23, 9.235, 19.868], [4.917, 1.977, 12.097], [4.859, 0.138, 15.156], [0.783, 1.202, 20.605], [9.575, 4.529, 15.386], [2.777, 7.43, 15.843], [4.252, 2.562, 16.04], [7.315, 3.466, 20.289], [6.323, 8.464, 14.194], [0.983, 0.05, 12.935], [0.779, 6.108, 16.79], [8.723, 2.471, 13.76], [3.479, 9.195, 17.346], [0.727, 6.45, 14.376]]}, "run_times": ["melt and quench of 2 cells with the learned potential PET-MAD, 64 runs (166 atoms): 2,729 to 7,114 s each on 4 vCPUs (AMD EPYC, Intel Xeon).", "r²SCAN relaxation, 127 runs (166 atoms): 375 to 3,554 s each on 16 vCPUs (AMD EPYC, Intel Xeon).", "HSE06 single point, 3 runs (166 atoms): 745 to 1,917 s each on 16 vCPUs (AMD EPYC, Intel Xeon)."]}